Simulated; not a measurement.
{"formula": "BaCu2H4", "space_group": "Cc", "property": "refractive index and optical absorption", "method": {"name": "r²SCAN by independent particles, moved to HSE06's gap, without excitons, local fields, phonons or spin–orbit coupling", "program": "dft", "known_error": "In our tests on 54 crystals with direct gaps over 1.2 eV, it missed the refractive index measured below the gap by 3% on average, while Abbe numbers were about a quarter too high, and absorption near the edge was often only half the measured."}, "notes": ["The onsets share the error of HSE06's gap. In our tests on 80 compounds of Cu or Ag, HSE06 missed the measured gap by 0.35 eV on average, and was usually too narrow.", "Coordinates of k are in the reciprocal axes of the conventional cell.", "The remaining notes are on the crystal's structure and ground state.", "The gap in r²SCAN is typically 20 to 30% too narrow, by our tests."], "caution": "Some of these results are doubtful; see the notes after them.", "structure": {"cell": {"a": 6.752, "b": 12.732, "c": 5.157, "beta": 126.46}, "sites": [["Ba", "4a", 0, 0.1375, 0], ["Cu", "4a", 0.0218, 0.4925, 0.0821], ["Cu", "4a", 0.3925, 0.169, 0.7926], ["H", "4a", 0.1378, 0.2502, 0.581], ["H", "4a", 0.2195, 0.4858, 0.9825], ["H", "4a", 0.2686, 0.0628, 0.8402], ["H", "4a", 0.4715, 0.1449, 0.548]], "relaxed_in": "r²SCAN", "starting_structure": "a calculated one from the Alexandria database"}, "values": {"refractive_index_at_long_wavelengths": 2.43, "electronic_permittivity": 5.91, "refractive_index_at_589_nm": 2.67, "refractive_index_at_589_nm_by_polarisation": {"perpendicular to the ab plane": 2.65, "along a": 2.68, "along b": 2.68}, "birefringence_at_long_wavelengths": 0.042, "birefringence_at_589_nm": 0.034, "abbe_number": null, "onset_of_direct_absorption_at_1_per_μm_eV": 2.79, "onset_above_band_gap_eV": 0.59, "onset_of_direct_absorption_at_10_per_μm_eV": 2.95, "direct_absorption_at_589_nm_per_μm": 0, "efficiency_of_an_ideal_solar_cell_0.5_μm_thick_by_direct_absorption_percent": 5.5}, "ground_state": {"method": "r²SCAN", "program": "dft", "energy_above_hull_meV_per_atom": 48, "magnetic_order": "none"}, "notes_on_the_results": {"notes": ["Every transition is moved up by 0.84 eV, which makes the least direct gap 2.77 eV, as in HSE06. The band gap in HSE06 is 2.20 eV, and without phonons nothing is absorbed between the two.", "The transition across r²SCAN's least direct gap, at a point near k = (0.28, 0.94, −0.23), is weak: its Kane energy 2|p|²/m is 0.08 eV, as a mean over polarisations. The first transition at that point whose mean Kane energy is 1 eV or more lies 0.71 eV higher.", "The polarisations' onsets lie close together: their spread, from where one reaches 1 per μm to where all do, is 0.03 eV.", "Up to 10 eV, the mean ε₂, smoothed by 0.1 eV, has peaks of 8.6 at 3.8 eV and 3.9 at 7.9 eV.", "The mean index rises by 0.2777 from 656 to 486 nm, for an Abbe number of 6.0, which doesn't count, since with phonons the crystal would absorb some of that light across its indirect gap.", "Sunlight (AM1.5G) offers 10.6 mA/cm² above the band gap of 2.20 eV, of which a film 500 nm thick on a mirror, with no reflection at its front, absorbs 3.2 by direct transitions. With only the radiative loss of a perfect absorber with that gap, a film's efficiency would be 5.5%. With so indirect a gap a real film also absorbs with a phonon's help, as silicon does, and could be far more efficient."]}, "run_times": {"this_property": ["HSE06 single point with band energies (14 atoms, 90 k-points, bands at 9 k-points): 37 s on 16 vCPUs (Intel Xeon).", "r²SCAN single point with independent-particle optics (14 atoms, 90 k-points, 102 bands, k·p interpolation between the k-points): 95 s on 4 vCPUs (Intel Xeon).", "r²SCAN single point with independent-particle optics (14 atoms, 90 k-points, 1 k-point for the optics, 30 empty bands): 33 s on 4 vCPUs (Intel Xeon).", "Together these used 18 vCPU-minutes."]}}